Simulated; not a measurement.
{"formula": "K3PaV2S6", "space_group": "C2/m", "property": "effective masses", "method": {"name": "r²SCAN without spin–orbit coupling or phonons, as the bare bands' conductivity masses, averaged over each edge's carriers at 300 K", "program": "The DFT code and BoltzTraP2 26.3.1"}, "notes": ["A carrier's mass is the harmonic mean over directions.", "The distance to the next band is the least at one k-point, among the states within 0.1 eV of the edge.", "The moments are held in their order, which a real crystal may have lost at 300 K. Another order, even of nearly the same energy, can halve or double a heavy mass.", "Values are capped at 50 mₑ. A heavier mass is only rough, and the interpolation's noise can make it far too light.", "In reality an actinide's 5f bands are much changed by spin–orbit coupling and by correlation, which are left out, so the figures for any edge that is made of them are only a rough guide.", "Coordinates of k are in the reciprocal axes of the conventional cell.", "The remaining notes are on the crystal's structure and ground state.", "Few compounds of Pa have been made, so a missing competing phase is likelier than usual.", "With spin–orbit coupling a gap in r²SCAN is usually too narrow, so it needn't be nearer the real one than the gap without.", "r²SCAN can choose the wrong magnetic order, or give one to a crystal that really has none."], "caution": "Some of these results are doubtful; see the notes after them.", "structure": {"cell": {"a": 6.544, "b": 11.336, "c": 7.657, "beta": 106.56}, "sites": [["K", "2a", 0, 0, 0], ["K", "4g", 0, 0.3337, 0], ["Pa", "2d", 0, 0.5, 0.5], ["V", "4h", 0, 0.1667, 0.5], ["S", "4i", 0.2199, 0, 0.6935], ["S", "8j", 0.2369, 0.3277, 0.6937]], "relaxed_in": "r²SCAN", "starting_structure": "a calculated one from the Alexandria database"}, "values": {"electron_mass_mₑ": "over 50", "electron_masses_by_direction_mₑ": {"at 7° from the normal to the ab plane": "over 50", "at 7° from a": "over 50", "along b": "over 50"}, "electron_density_of_states_mass_mₑ": 33, "effective_density_of_conduction_states_at_300_K_per_cm3": 4.7e+21, "conduction_bottom_at": "zone-boundary point k = (0, 0, 0.5)", "distance_to_the_next_conduction_band_of_its_spin_eV": 0.14, "hole_mass_mₑ": 30, "hole_masses_by_direction_mₑ": {"at 21° from the normal to the bc plane": 24, "across that direction": 34}, "hole_density_of_states_mass_mₑ": 29, "effective_density_of_valence_states_at_300_K_per_cm3": 3.9e+21, "valence_top_at": "zone-boundary point k = (0, 0, 0.5)", "distance_to_the_next_valence_band_of_its_spin_eV": 0.0}, "ground_state": {"method": "r²SCAN", "program": "dft", "energy_above_hull_meV_per_atom": 11, "magnetic_order": "antiferromagnetic"}, "notes_on_the_results": {"notes": ["Electrons, whose edge lies at the zone-boundary point k = (0, 0, 0.5): 280 mₑ at 7° from the normal to the ab plane, 540 at 7° from a and 940 along b, with a harmonic mean of 460. Their density-of-states mass, with all bands and valleys, is 32.9 mₑ. At the edge's own wavevector, the next band of its spin lies 0.23 eV higher. Among the states within 0.1 eV of the edge, that vertical distance falls to about 0.14 eV.", "HSE06 puts the conduction bottom at zone-boundary point k = (0, 1, 0.5), so the electrons' masses may differ from these.", "HSE06 puts the valence top at zone-boundary point k = (0, 1, 0), so the holes' masses may differ from these.", "The gap of these bands, 1.12 eV, is well under HSE06's, 2.43, but HSE06 can overstate the gaps of such compounds, so either may be the nearer.", "The remaining notes are on the crystal's structure and ground state.", "Without a U, the gap in r²SCAN of a compound with moments on an open d shell can be several times too narrow."], "on_the_method": {"known_error": "We have no test on magnets or on bands as narrow as its electrons' and holes', whose masses depend strongly on the functional, and whose real carriers often hop as small polarons."}}, "run_times": {"this_property": ["r²SCAN single point with band energies, 4 runs (12 atoms, 180 k-points, spin-polarised): from 27 s (bands at 72 k-points) to 92 s (bands at 320 k-points) on 16 vCPUs (Intel Xeon), summing to 4.2 min.", "BoltzTraP2, band interpolation and Boltzmann transport (12 atoms, 18 bands, 301 irreducible k-points): 9 s on 4 vCPUs (AMD EPYC).", "Together these used 68 vCPU-minutes."]}}